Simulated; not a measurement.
{"formula": "Sr2Au3In4Sn", "space_group": "P-4m2", "property": "Mössbauer parameters", "of": {"nucleus": "119Sn"}, "method": {"name": "r²SCAN", "program": "dft", "known_error": "In our tests its isomer shifts missed 27 measured ones by 0.12 mm/s on average, and its splittings were typically a quarter off, and too large for tin(II)."}, "notes": ["The parameters are for atoms at rest. Velocities are for the γ ray of 23.87 keV. The splitting has the sign of eQVzz, for the excited level's tabulated quadrupole moment Q of −132 mb (Stone, IAEA, INDC(NDS)-0833, 2021).", "The isomer shift is against CaSnO₃ or SnO₂, from the density at the nucleus by a straight line that is fitted to the measured shifts of 27 sites. How well it ranks similar crystals hasn't been tested.", "Spin–orbit coupling is left out, which can move the gradients at and beside Au, In and Sn. In our tests it moved some heavy elements' by next to nothing, and Bi's in Bi₂Se₃ by over half."], "values": {"sites": {"Sn": {"isomer_shift_mm_per_s": 2.22, "quadrupole_splitting_mm_per_s": 1.09, "Vzz_1e21_V_per_m2": -13.1, "asymmetry": 0, "Vzz_axis": "along c"}}}, "structure": {"cell": {"a": 4.641, "c": 11.938}, "sites": [["Sr", "2g", 0, 0.5, 0.2553], ["Au", "1a", 0, 0, 0], ["Au", "2g", 0, 0.5, 0.6322], ["In", "1c", 0.5, 0.5, 0.5], ["In", "1d", 0, 0, 0.5], ["In", "2g", 0, 0.5, 0.8573], ["Sn", "1b", 0.5, 0.5, 0]], "relaxed_in": "r²SCAN", "starting_structure": "a calculated one from the Alexandria database"}, "ground_state": {"method": "r²SCAN", "program": "dft", "energy_above_hull_meV_per_atom": 36, "magnetic_order": "none"}, "notes_on_the_results": {"notes": ["By Löwdin's projections, Sn's valence shell holds 1.32 s and 2.69 p electrons, of which the p orbital along the axis of Vzz holds 0.96 electrons, and the two across it 0.87 each on average. These counts move charge from anions to cations, so they compare only between sites with like neighbours, and to about 0.03 electron. In our tests an imbalance of under 0.2 electron followed the gradient poorly. In a few test crystals an s electron was worth about +3.6 mm/s of shift, and a p electron −0.4."]}, "run_times": {"this_property": ["r²SCAN single point with electric field gradients, 2 runs (10 atoms): 17 s (726 k-points) and 26 s (1,568 k-points) on 16 vCPUs (AMD EPYC).", "r²SCAN single point (10 atoms, 384 k-points): 53 s on 4 vCPUs (AMD EPYC).", "Together these used 15 vCPU-minutes."]}}